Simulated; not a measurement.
{"formula": "ZrV2B4", "space_group": "Immm", "property": "plasma frequency and Fermi velocity", "method": {"name": "r²SCAN", "program": "The DFT code and BoltzTraP2 26.3.1", "known_error": "In our tests on 28 metals, its plasma frequencies missed the measured ones by 13% in the median and were mostly too high, most of all in the magnets Fe and FeSn, at 1.7 and 2.6 times the measured."}, "notes": ["BoltzTraP2 interpolated the bands from 1296 irreducible k-points. The sums over the Fermi surface are at 300 K, without spin–orbit coupling. The plasma frequency is Drude's, unscreened. All electrons are taken to have one mean free path λ, which isn't calculated. Correlations that make electrons heavier are left out."], "values": {"plasma_frequency_eV": 3.1, "rms_fermi_velocity_1e5_m_per_s": 4.39, "resistivity_times_mean_free_path_1e-16_ohm_m2": 24.0, "lowest_plasma_frequency_eV": 2.88, "highest_plasma_frequency_eV": 3.41, "resistivity_times_mean_free_path_along_best_axis_1e-16_ohm_m2": 19.4, "resistivity_times_mean_free_path_along_worst_axis_1e-16_ohm_m2": 29.8}, "structure": {"cell": {"a": 3.066, "b": 3.239, "c": 13.562}, "sites": [["Zr", "2a", 0, 0, 0], ["V", "4j", 0.5, 0, 0.1894], ["B", "4i", 0, 0, 0.4276], ["B", "4j", 0.5, 0, 0.3584]], "relaxed_in": "r²SCAN", "starting_structure": "a calculated one from the Alexandria database"}, "ground_state": {"method": "r²SCAN", "program": "dft", "energy_above_hull_meV_per_atom": 124, "magnetic_order": "none"}, "notes_on_the_results": {"notes": ["The plasma frequency is 3.41 eV along a, 2.98 along b and 2.88 along c, with a root mean square of 3.10. On their own k-mesh, these sums have 0.18 states per eV and atom at the Fermi level.", "The resistivity times λ is 19.4 × 10⁻¹⁶ Ω m² along a, 25.0 along b and 29.8 along c, with a harmonic mean of 24.0."]}, "run_times": {"this_property": ["r²SCAN single point with band energies, 3 runs (7 atoms, 675 k-points): from 15 s (bands at 192 k-points) to 26 s (bands at 320 k-points) on 4 vCPUs (Intel Xeon), summing to 58 s.", "r²SCAN single point with band energies, 2 runs (7 atoms, 675 k-points): 5 s (bands at 484 k-points) and 13 s (bands at 1,296 k-points) on 16 vCPUs (Intel Xeon).", "BoltzTraP2, band interpolation and Boltzmann transport, 3 runs (7 atoms, 4 bands): from 3 s (192 irreducible k-points) to 9 s (1,296 irreducible k-points) on 4 vCPUs (AMD EPYC), summing to 16 s.", "Together these used 9.7 vCPU-minutes."]}}